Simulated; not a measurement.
{"formula": "C18H17FN2O", "space_group": "P-1", "property": "band gap", "method": {"name": "HSE06, without phonons or spin–orbit coupling, but for the values that name the coupling", "program": "dft", "known_error": ""}, "notes": ["Coordinates of k are in the reciprocal axes of the conventional cell."], "caution": "The crystal's structure or ground state is in some doubt; see the notes after the results.", "structure": {"cell": {"a": 7.626, "b": 9.31, "c": 10.615, "alpha": 107.17, "beta": 87.83, "gamma": 91.67}, "sites": [["C", "2i", 0.0537, 0.1888, 0.1633], ["C", "2i", 0.0571, 0.097, 0.2458], ["C", "2i", 0.1451, 0.7613, 0.2054], ["C", "2i", 0.1998, 0.2789, 0.1517], ["C", "2i", 0.217, 0.3054, 0.61], ["C", "2i", 0.209, 0.0941, 0.3137], ["C", "2i", 0.1903, 0.8394, 0.3436], ["C", "2i", 0.2303, 0.4371, 0.7138], ["C", "2i", 0.2372, 0.8915, 0.8955], ["C", "2i", 0.2305, 0.784, 0.4452], ["C", "2i", 0.228, 0.6256, 0.4485], ["C", "2i", 0.2657, 0.0252, 0.5209], ["C", "2i", 0.29, 0.1719, 0.6177], ["C", "2i", 0.3176, 0.4339, 0.8247], ["C", "2i", 0.3486, 0.2749, 0.2216], ["C", "2i", 0.3561, 0.1817, 0.3025], ["C", "2i", 0.3802, 0.1752, 0.7313], ["C", "2i", 0.3947, 0.3056, 0.8354], ["H", "2i", 0.0564, 0.9688, 0.7393], ["H", "2i", 0.0077, 0.7738, 0.1851], ["H", "2i", 0.1446, 0.3063, 0.5246], ["H", "2i", 0.1706, 0.5403, 0.7112], ["H", "2i", 0.1692, 0.6416, 0.1839], ["H", "2i", 0.1936, 0.3498, 0.0874], ["H", "2i", 0.1379, 0.6116, 0.527], ["H", "2i", 0.2085, 1.0115, 0.9311], ["H", "2i", 0.186, 0.5479, 0.3557], ["H", "2i", 0.2246, 0.8031, 0.1356], ["H", "2i", 0.2842, 0.8629, 0.7927], ["H", "2i", 0.3364, 0.8655, 0.9561], ["H", "2i", 0.358, 0.5918, 0.4686], ["H", "2i", 0.4614, 0.3452, 0.2128], ["H", "2i", 0.4382, 0.0727, 0.7371], ["H", "2i", 0.4729, 0.1764, 0.3561], ["H", "2i", 0.464, 0.309, 0.9233], ["O", "2i", 0.0859, 0.8029, 0.909], ["N", "2i", 0.2135, 0.9946, 0.3927], ["N", "2i", 0.2761, 0.899, 0.5534], ["F", "2i", 0.3278, 0.5609, 0.9274]], "relaxed_in": "r²SCAN+rVV10", "starting_structure": "a measured one from the Crystallography Open Database"}, "values": {"band_gap_eV": 3.5, "gap_type": "direct", "valence_top_at": "zone-boundary point k = (0, 0, 0.5)", "conduction_bottom_at": "zone-boundary point k = (0, 0, 0.5)", "least_direct_gap_eV": 3.5, "band_gap_with_spin_orbit_eV": 3.5}, "ground_state": {"method": "r²SCAN+rVV10", "program": "dft", "energy_above_hull_meV_per_atom": 213, "band_gap_eV": 2.8, "magnetic_order": "none"}, "notes_on_the_results": {"notes": ["Spin–orbit coupling doesn't change the gap in r²SCAN on this structure, and so is taken not to change HSE06's.", "The remaining notes are on the crystal's structure and ground state.", "Its volume ends 8% smaller and its cell's a ends 6% shorter than in the measured structure from which it began. The calculation leaves out thermal and zero-point expansion."]}, "run_times": {"this_property": ["HSE06 single point with band energies (78 atoms, 12 k-points, bands at 6 k-points): 34 s on 32 vCPUs (Intel Xeon).", "r²SCAN single point, 2 runs (78 atoms): 19 s (18 k-points) and 47 s (60 k-points) on 16 vCPUs (Intel Xeon).", "r²SCAN single point with band energies, 2 runs (78 atoms, 18 k-points): 47 s (bands at 46 k-points) and 69 s (bands at 96 k-points) on 16 vCPUs (Intel Xeon).", "r²SCAN+SOC single point with band energies (78 atoms, 18 k-points, with a search for the band edges over many further k-points): 48 s on 16 vCPUs (Intel Xeon).", "Together these used 79 vCPU-minutes.", "Of these, the runs added for a study of the band edges with spin–orbit coupling (methods run: r²SCAN, r²SCAN+SOC) used 61 vCPU-minutes.", "A calculation may also rest on runs that weren't added for it."]}}